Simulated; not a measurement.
{"formula": "La8RhAg2", "space_group": "C2/m", "property": "electric field gradients and quadrupole couplings", "method": {"name": "r²SCAN", "program": "dft", "known_error": "In our tests on 74 crystals, 83 quadrupole couplings of various elements lay typically 10% from the measured ones, and within 25% four times in five, though small ones can be far off."}, "notes": ["The gradients are for atoms at rest. Vzz is the tensor's principal value of largest size. A coupling is the size of eQVzz/h, for the isotope's tabulated quadrupole moment Q (Stone, IAEA, INDC(NDS)-0833, 2021). A site's number counts its element's sites in the structure's order."], "caution": "Some of these results are doubtful; see the notes after them.", "values": {"sites": {"La1": {"Vzz_1e21_V_per_m2": -9.53, "asymmetry": 0.9, "Vzz_axis": "towards a neighbouring Rh", "isotope": "139La", "quadrupole_coupling_size_MHz": 47.5, "highest_NQR_line_MHz": 9.29}, "La2": {"Vzz_1e21_V_per_m2": 5.5, "asymmetry": 0.44, "Vzz_axis": "at 75° to its shortest bond (to Rh)", "isotope": "139La", "quadrupole_coupling_size_MHz": 27.4, "highest_NQR_line_MHz": 5.76}, "La3": {"Vzz_1e21_V_per_m2": 1.84, "asymmetry": 0.11, "Vzz_axis": "at 18° to its shortest bond (to Ag)", "isotope": "139La", "quadrupole_coupling_size_MHz": 9.18, "highest_NQR_line_MHz": 1.97}, "La4": {"Vzz_1e21_V_per_m2": 6.16, "asymmetry": 0.8, "Vzz_axis": "at 66° to its shortest bond (to Rh)", "isotope": "139La", "quadrupole_coupling_size_MHz": 30.7, "highest_NQR_line_MHz": 6.13}, "Rh": {"Vzz_1e21_V_per_m2": 17.7, "asymmetry": 0.65}, "Ag": {"Vzz_1e21_V_per_m2": 5.18, "asymmetry": 0.14}}}, "structure": {"cell": {"a": 18.448, "b": 5.076, "c": 7.426, "beta": 93.56}, "sites": [["La", "4i", 0.0904, 0, 0.4641], ["La", "4i", 0.1477, 0, 0.9899], ["La", "4i", 0.2893, 0, 0.6673], ["La", "4i", 0.4861, 0, 0.2265], ["Rh", "2a", 0, 0, 0], ["Ag", "4i", 0.3121, 0, 0.255]], "relaxed_in": "r²SCAN", "starting_structure": "a calculated one from the Alexandria database"}, "ground_state": {"method": "r²SCAN", "program": "dft", "energy_above_hull_meV_per_atom": 36, "magnetic_order": "none"}, "notes_on_the_results": {"notes": ["At Rh and Ag, a coarser mesh of k-points may change the gradient by up to a quarter, or by 0.04 × 10²¹ V/m² where it is small.", "Where the asymmetry is near 1, Vzz's sign and axis say little."]}, "run_times": {"this_property": ["r²SCAN single point with electric field gradients, 2 runs (11 atoms): 17 s (288 k-points) and 32 s (588 k-points) on 16 vCPUs (AMD EPYC)."]}}